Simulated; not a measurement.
{"formula": "Sr3PdSn3", "space_group": "C2/m", "property": "Bader charges", "method": {"name": "r²SCAN, with Bader's analysis of the density", "program": "our DFT code", "known_error": "In our tests on over 100 crystals, our DFT code's and VASP's mean charges of an element differed by 0.01 e in the median, and by about 0.3 e at most, in perchlorates, where our DFT code's match a calculation with all the electrons."}, "notes": ["Sites are numbered by element in the order of the structure's list, and are given only where an element's atoms differ by 0.05 e or more.", "A Bader charge is not an oxidation state: in a salt it's usually smaller, and in an alloy it also counts how the atoms share the space.", "Our own script averages the atoms' charges, and gives any maximum of the density on a bond between two like atoms of a non-metal or metalloid to those atoms.", "Electrons between the atoms, as in an electride, count as an atom's unless the density has a maximum there.", "The values leave out spin–orbit coupling."], "structure": {"cell": {"a": 11.802, "b": 4.87, "c": 15.872, "beta": 110.13}, "sites": [["Sr", "4i", 0.0314, 0, 0.3851], ["Sr", "4i", 0.0986, 0, 0.9195], ["Sr", "4i", 0.245, 0, 0.2357], ["Pd", "4i", 0.2534, 0, 0.6021], ["Sn", "4i", 0.353, 0, 0.4614], ["Sn", "4i", 0.3877, 0, 0.922], ["Sn", "4i", 0.4578, 0, 0.76]], "relaxed_in": "r²SCAN", "starting_structure": "a calculated one from the Alexandria database"}, "values": {"mean_charges_e": {"Sr": 1.35, "Pd": -1.03, "Sn": -1.0}, "charges_of_unlike_sites_e": {"Sn1": -0.41, "Sn2": -1.32, "Sn3": -1.28}, "mean_basin_volumes_Å3": {"Sr": 21.5, "Pd": 28.6, "Sn": 40.4}}, "ground_state": {"method": "r²SCAN", "program": "our DFT code", "energy_above_hull_meV_per_atom": 17, "magnetic_order": "none"}, "run_times": {"this_property": ["Our DFT code, r²SCAN single point with Bader charges (14 atoms, 240 k-points): 25 s on 16 vCPUs (AMD EPYC)."]}}